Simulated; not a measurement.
{"formula": "Mn2TaGa", "space_group": "Fm-3m", "property": "magnetic ground state among collinear orders", "method": {"name": "r²SCAN", "program": "our DFT code", "known_error": "On metals of V to Ni other than oxides and halides in our tests, it told rightly whether a magnet has a net moment or is an antiferromagnet in 82 of 96, made strong magnets' net moments 14% too large on average, and gave moments to 13 of 22 that have no magnetic order. Its competing phases and elements may have used any of our builds. Put on one zero, their energies agreed within 0.13 meV per atom in nine of ten, but about one magnetic run in fifty ended in another state."}, "notes": ["The moments are spins alone, and a site's is that within a sphere whose radius is about 0.4 of its atom's shortest bond.", "The values with spin–orbit coupling rest on a further run, with no atom moved and the spins started along c. All the others leave it out.", "Moments that are too large can reverse the polarisation's sign, as they do in iron.", "In our tests r²SCAN made most magnetic metals' net moments too large, a few by over half. A weak moment can be several times too large, and even a large one may not be real.", "The magnetic orders were compared without spin–orbit coupling, which is strong on Ta, and can change which is lowest.", "r²SCAN's large moments on Mn made several metals' volumes over 5% too large in our tests."], "caution": "Some of these results are doubtful; see the notes after them.", "structure": {"cell": {"a": 6.152}, "sites": [["Mn", "8c", 0.25, 0.25, 0.25], ["Ta", "4a", 0, 0, 0], ["Ga", "4b", 0.5, 0.5, 0.5]], "relaxed_in": "r²SCAN", "starting_structure": "a calculated one from the Alexandria database"}, "values": {"magnetic_order": "ferrimagnetic", "kind_of_order_is_decided_in_this_method": true, "net_moment_μB_per_formula_unit": 5.04, "magnetisation_T": 1.01, "site_moments_μB": {"Mn": 3.13, "Ta": -0.82, "Ga": -0.06}, "spin_polarisation_at_fermi_level_percent": -6, "with_spin_orbit": {"sizes_of_spin_moments_μB": {"Mn": 3.12, "Ta": 0.81}, "net_spin_moment_μB_per_formula_unit": 5.02}, "without_it_on_the_same_k_points": {"sizes_of_spin_moments_μB": {"Mn": 3.14, "Ta": 0.82}, "net_spin_moment_μB_per_formula_unit": 5.06}, "list_of_orders": [{"order": "parallel spins on Mn with Ta opposed", "energy_meV_per_magnetic_atom": 0}, {"order": "spins opposed in 2/3 of the Mn–Mn pairs at 3.08 Å", "energy_meV_per_magnetic_atom": 99}, {"order": "spins opposed in half of the Mn–Mn pairs at 3.08 Å", "energy_meV_per_magnetic_atom": 104}, {"order": "spins opposed in 1/3 of the Mn–Mn pairs at 3.08 Å", "energy_meV_per_magnetic_atom": 234}, {"order": "spins opposed in all of the Mn–Mn pairs at 3.08 Å (1.7 μB on Mn)", "energy_meV_per_magnetic_atom": 535}]}, "ground_state": {"method": "r²SCAN", "program": "our DFT code", "energy_above_hull_meV_per_atom": 68}, "repeats": [{"of": "relaxation and ground state", "report": ["VASP relaxed Mn₂TaGa again in r²SCAN, from our DFT code's structure but with its own starting spins, with VASP's own PAW files and energies of the elements. Our DFT code's values are in brackets.", "It has space group Fm-3m, with a = 6.154 Å (6.152 Å).", "Formation energy: −0.148 eV per atom (−0.151).", "Volume: 14.57 Å³ per atom (14.55).", "Gap: 0.00 eV (0.00).", "Net moment: 5.04 μB per formula unit (5.04).", "Largest site moment: 3.14 μB (3.13).", "Magnetism: ferrimagnetic, with a net moment of 5.04 μB per formula unit (μ₀M = 1.009 T). The moments within atomic spheres, whose radii are about 0.4 of each atom's shortest bond and so grow with it, are Mn 3.14, Ta −0.83, Ga −0.06 μB.", "This is the lowest state found from seven collinear starts. On the structure relaxed from parallel spins, rougher runs with fewer k-points give the states these energies in meV per Mn, by the share of Mn–Mn pairs that are opposed: parallel on Mn with Ta opposed, 0; 2/3 at 3.08 Å, +103; half at 3.08 Å, +104; 1/3 at 3.08 Å, +234; all at 3.08 Å (1.7 μB on Mn), +540. With each relaxed and with the full k-points, the best other state whose large spins aren't parallel lies 95 meV per Mn higher. The list leaves out further states, from +363 up."], "run_times": {"this_calculation": ["VASP, r²SCAN single point, 8 runs (spin-polarised, light settings): from 51 s (4 atoms, 5×5×5 k-mesh) to 7.4 min (8 atoms, 256 k-points) on 4 vCPUs, summing to 28 min.", "VASP, r²SCAN single point (8 atoms, 392 k-points, spin-polarised): 6.8 min on 16 vCPUs (AMD EPYC).", "The learned potential PET-OMat, finite-difference Hessian to precondition DFT's relaxation, 5 runs: from 9 s to 10 s (both of those: 8 atoms) on 4 vCPUs (AMD EPYC), summing to 49 s.", "VASP, r²SCAN relaxation (4 atoms, 7×7×7 k-mesh, spin-polarised, 2 steps): 2.3 min on 4 vCPUs (AMD EPYC).", "VASP, r²SCAN relaxation, 4 runs (spin-polarised): from 4.2 min (4 atoms, 12×12×12 k-mesh, 3 steps) to 23 min (8 atoms, 392 k-points, 5 steps) on 16 vCPUs, summing to 48 min.", "VASP, r²SCAN single point with band energies (4 atoms, 12×12×12 k-mesh, bands at 72 k-points, spin-polarised): 3.4 min on 16 vCPUs (AMD EPYC).", "Together these used 18 vCPU-hours."]}}], "notes_on_the_results": {"notes": ["By their coarse meshes of k-points, the list's energies can be several meV off.", "The polarisation is averaged over about 0.1 eV, and is negative since it favours the minority spin.", "This is the lowest state found from seven collinear starts. The list's distances and energies, per Mn, are from rougher runs with fewer k-points, on the structure relaxed from parallel spins. With the two compared states relaxed and with the full k-points, the best other state whose large spins aren't parallel lies 91 meV per Mn higher. The list leaves out further states, from +359 up."]}}